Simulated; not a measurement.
{"property": "segregation of a dopant, solute or vacancy to a planar fault", "host": "Pt", "host_structure": "fcc", "fault": "intrinsic stacking fault on (1 1 1)", "guest": "Cr on a site of Pt", "series": ["Guests on sites of Pt at the intrinsic stacking fault on (1 1 1) in fcc Pt"], "definition": "A segregation energy is that of the cell with the guest at a site, less that with it at the reference, 12.6 Å from the fault's middle. A negative one means that the fault binds the guest.", "method": "r²SCAN, with plane waves and PAW, in a fixed periodic cell of 132 sites, in which the faults lie 25 Å apart and the guest 9.7 Å from its images. The learned potential PET-MAD, which knows no charge, relaxed 15 starts, with the guest or its neighbours pushed off each site. r²SCAN relaxed every atom, from each ideal site, keeping each start's symmetry. The plane waves faded out smoothly about a cutoff of 570 eV, with Gaussian smearing of 0.2 eV, and energies are taken to zero width. It was relaxed on 4×4×1 k-points, and its energy is on 7×7×2. The DFT code's search for lower electronic states ran on each final structure, on the coarser mesh, and included magnetic ones. PBEsol and RPBE repeated the main sites as single points on r²SCAN's structures, at 390 and 390 eV. The structures were scaled by 0.994 for PBEsol and 1.013 for RPBE, which brings the pure host to that functional's own volume. There is no spin–orbit coupling, and no vibration or temperature. Neighbours are listed out to 3.40 Å, or to 1.22 times the nearest one's distance if that is more.", "known_errors": "No segregation energy has been checked directly. The changes that they imply in an intrinsic fault's energy missed their check against four measured alloys of Cu and Ag, with 5 to 10% of solute: all fell, as measured, but the median error was 75% (8 mJ/m²), and the three of Cu fell too far. Wider or longer cells, or denser k-meshes, moved the energies of ten substitutional solutes in nonmagnetic elemental metals by 0.005 eV (5%) on average, and at most by 0.02. Larger cells weren't tried in compounds. A search with three times the starts and no symmetry changed one of 13 cases drawn at random, none of them an interstitial, by over 0.01 eV. That was Ni in TiN, by 0.06, which can leave its site in several directions. A metal's expansion is an estimate, corrected by the finer mesh's stress and a guessed stiffness, and can differ by 0.05 Å from its relaxed structure's.", "segregation_energy_on_the_site_nearest_the_fault's_middle_eV": {"r2SCAN": 0.04, "PBEsol": 0.046, "RPBE": 0.04}, "agreement": "The methods agree on the sign. They span 0.006, or 14% of their mean size.", "lowest_site_near_the_fault": {"height_ang": -3.46, "segregation_energy_eV": {"r2SCAN": -0.034, "PBEsol": -0.022, "RPBE": -0.027}}, "sites": [{"height_ang": -1.17, "segregation_energy_eV": {"r2SCAN": 0.04, "PBEsol": 0.046, "RPBE": 0.04}, "r2SCAN": {"without_the_guest": {"stacking": "hexagonal", "neighbours_ang": "6 Pt at 2.787, 3 Pt at 2.806, 3 Pt at 2.832", "bader_charge_e": -0.01}, "neighbours_ang": "6 Pt at 2.748, 3 Pt at 2.779, 3 Pt at 2.787", "move_off_the_site_ang": 0.03, "bader_charge_e": 1.2, "moment_muB": 3.03, "segregation_on_the_coarser_mesh_eV": 0.047}}, {"height_ang": -3.46, "segregation_energy_eV": {"r2SCAN": -0.034, "PBEsol": -0.022, "RPBE": -0.027}, "r2SCAN": {"without_the_guest": {"stacking": "cubic", "neighbours_ang": "3 Pt at 2.781, 6 Pt at 2.787, 3 Pt at 2.806", "bader_charge_e": 0.01}, "neighbours_ang": "12 Pt at 2.753", "move_off_the_site_ang": 0.03, "bader_charge_e": 1.22, "moment_muB": 2.96, "segregation_on_the_coarser_mesh_eV": -0.042}}, {"height_ang": -5.73, "segregation_energy_eV": {"r2SCAN": -0.029}, "r2SCAN": {"without_the_guest": {"stacking": "cubic", "neighbours_ang": "6 Pt at 2.783, 6 Pt at 2.787", "bader_charge_e": 0.0}, "neighbours_ang": "3 Pt at 2.732, 3 Pt at 2.743, 6 Pt at 2.753", "move_off_the_site_ang": 0.01, "bader_charge_e": 1.22, "moment_muB": 2.93, "segregation_on_the_coarser_mesh_eV": -0.045}}, {"height_ang": -10.28, "segregation_energy_eV": {"r2SCAN": 0.004}, "r2SCAN": {"without_the_guest": {"stacking": "cubic", "neighbours_ang": "12 Pt at 2.787", "bader_charge_e": 0.0}, "neighbours_ang": "6 Pt at 2.743, 6 Pt at 2.754", "move_off_the_site_ang": 0.0, "bader_charge_e": 1.21, "moment_muB": 2.95, "segregation_on_the_coarser_mesh_eV": 0.007}}, {"height_ang": -12.56, "role": "the reference", "stands_at_eV": 0.0, "r2SCAN": {"without_the_guest": {"stacking": "cubic", "neighbours_ang": "12 Pt at 2.787", "bader_charge_e": 0.0}, "neighbours_ang": "6 Pt at 2.745, 6 Pt at 2.753", "move_off_the_site_ang": 0.0, "bader_charge_e": 1.22, "moment_muB": 2.95}}], "change_in_the_fault's_energy_for_each_percent_of_those_sites_mJ_per_m2": {"about": "It's an estimate for dilute guests spread at random, with no segregation. One part sums the energies on the 6 atomic planes of Pt nearest the fault, and is uncertain by about 0.7, from the reference alone. The other is from the fault's own stress, as each per cent changes the lattice by −0.039%, taken as alike along all axes.", "r2SCAN": -2.7, "its_parts": {"from_the_sites": -1.1, "from_the_lattice": -1.6}}, "relaxation_volume_at_the_reference_from_the_cell's_pressure_r2SCAN_ang3": -1.8, "clean_fault_r2SCAN": {"energy_mJ_per_m2": 336, "expansion_along_the_normal_ang": 0.08, "volume_for_each_site_ang3": 15.36}, "perfect_crystal_r2SCAN": {"space_group": "Fm-3m (225)", "unstrained_cell_to_which_the_indices_refer": {"a_ang": 3.942, "b_ang": 3.942, "c_ang": 3.942, "alpha": 90.0, "beta": 90.0, "gamma": 90.0}, "bulk_modulus_at_fixed_shape_and_sites_GPa": 271}, "structures_r2SCAN": {"about": "The atoms are those nearest the guest, in Å from it, with z along the fault's normal.", "cell_ang": [[8.361, -4.827, 0.0], [0.0, 9.655, 0.0], [0.0, 0.0, 25.116]], "at_a_height_of_-1.17_ang": ["Cr 0.000 0.000 0.000", "Pt 1.369 2.383 -0.021", "Pt 2.748 -0.006 -0.021", "Pt -1.379 -2.377 -0.021", "Pt 1.379 -2.377 -0.021", "Pt -2.748 -0.006 -0.021", "Pt -1.369 2.383 -0.021", "Pt 1.378 0.795 -2.278", "Pt 0.000 -1.591 -2.278", "Pt -1.378 0.795 -2.278", "Pt 1.394 0.805 2.275", "Pt 0.000 -1.610 2.275", "Pt -1.394 0.805 2.275", "Pt -2.790 -1.611 2.301", "Pt 2.789 -1.611 2.301", "Pt 0.000 3.221 2.301", "Pt -2.800 -1.616 -2.315", "Pt 2.800 -1.616 -2.315", "Pt 0.000 3.233 -2.315", "Pt 0.000 0.000 4.583", "Pt 4.173 2.409 -0.028", "Pt 0.000 -4.818 -0.028", "Pt -4.173 2.409 -0.028", "Pt -1.393 -0.804 -4.561", "Pt 0.000 1.608 -4.561", "Pt 1.393 -0.804 -4.561", "Pt 2.773 3.214 -2.319", "Pt 4.170 0.795 -2.319", "Pt -1.396 -4.009 -2.319", "Pt 1.396 -4.009 -2.319"], "at_the_reference": ["Cr 0.000 0.000 0.000", "Pt 1.375 0.794 -2.239", "Pt -1.375 -0.794 2.239", "Pt 1.375 -0.794 2.239", "Pt 0.000 -1.587 -2.239", "Pt 0.000 1.587 2.239", "Pt -1.375 0.794 -2.239", "Pt 1.377 2.385 0.000", "Pt 2.753 0.000 0.000", "Pt -1.377 -2.385 0.000", "Pt 1.377 -2.385 0.000", "Pt -2.753 0.000 0.000", "Pt -1.377 2.385 0.000", "Pt 2.799 1.616 2.272", "Pt -2.799 -1.616 -2.272", "Pt 0.000 -3.232 2.272", "Pt 2.799 -1.616 -2.272", "Pt -2.799 1.616 2.272", "Pt 0.000 3.232 -2.272", "Pt 1.394 0.805 4.531", "Pt -1.394 -0.805 -4.531", "Pt 0.000 -1.609 4.531", "Pt 1.394 -0.805 -4.531", "Pt -1.394 0.805 4.531", "Pt 0.000 1.609 -4.531", "Pt -4.168 -0.794 2.269", "Pt 2.772 3.212 -2.269", "Pt -2.772 -3.212 2.269", "Pt 4.168 0.794 -2.269", "Pt -1.396 -4.007 -2.269"]}, "run_times": ["r²SCAN relaxation of the perfect crystal, in the DFT code (1 atoms): 16 s on 8 vCPUs (AMD EPYC).", "r²SCAN relaxation of a fault, with single points of it and of the perfect crystal, in the DFT code (11 atoms): 445 s on 16 vCPUs (AMD EPYC).", "a search of a guest's sites and forms on the learned potential PET-MAD (132 atoms): 58 s on 16 vCPUs (Intel Xeon).", "r²SCAN runs of the wide cell without a guest, in the DFT code, 2 runs (132 atoms): 130 to 540 s each on 16 vCPUs (AMD EPYC, Intel Xeon 6975P-C).", "r²SCAN relaxation and single point of a guest at one site, in the DFT code, 5 runs (132 atoms): 2,006 to 3,527 s each on 16 vCPUs (AMD EPYC, AMD EPYC 9755, Intel Xeon 6975P-C).", "PBEsol search for the perfect crystal's volume, in the DFT code (1 atoms): 5 s on 8 vCPUs (AMD EPYC).", "PBEsol single points on r²SCAN's structures, in the DFT code, 3 runs (132 atoms): 710 to 3,180 s each on 16 vCPUs (AMD EPYC, Intel Xeon).", "RPBE search for the perfect crystal's volume, in the DFT code (1 atoms): 5 s on 8 vCPUs (AMD EPYC).", "RPBE single points on r²SCAN's structures, in the DFT code, 3 runs (132 atoms): 505 to 1,395 s each on 16 vCPUs (AMD EPYC, AMD EPYC 9755)."]}